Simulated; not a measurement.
{"formula": "Mg3Cu4Al2", "space_group": "C2/m", "property": "orbital make-up of the electronic states", "method": {"name": "r²SCAN, with Löwdin's projections of the states", "program": "our DFT code", "known_error": "In our tests on 61 crystals, our DFT code and VASP agreed within 0.05 eV on a centre and 1 point on a share nine times in ten, but another choice of orbitals often changes a share by 10 to 60% of itself, and typically moves a centre by 0.1 eV, or by 0.3 for an early metal's d and 0.7 for a metal's p."}, "notes": ["Our DFT code projects the states on free atoms' orbitals, made orthogonal by Löwdin's method, and our own script averages over energy, so counts and shares are approximate.", "A shell's centre is the mean energy of the middle 80% of its filled states, over all its element's atoms, and its marks are the means around their 10% and 90% points. Its count includes its share of the bonds, so a formally empty shell has one too.", "Energies are from the Fermi level, and states are counted down to −12 eV, or −17 for Al 3p. A shell may have gaps between its marks, so its centre is a mean and needn't be a level. Weight in a distant band can pull a mark far out, and the centre too.", "Densities of states are of both spins, and are converged to about 5%, except beside narrow peaks and in dips. Those at the Fermi level are averaged over about 0.1 eV, so beside a steep edge they take in its tail."], "caution": "Some of these results are doubtful; see the notes after them.", "structure": {"cell": {"a": 9.074, "b": 4.14, "c": 7.782, "beta": 96.92}, "sites": [["Mg", "2a", 0, 0, 0], ["Mg", "4i", 0.3804, 0, 0.6093], ["Cu", "4i", 0.0883, 0, 0.6309], ["Cu", "4i", 0.2702, 0, 0.9134], ["Al", "4i", 0.3091, 0, 0.2291]], "relaxed_in": "r²SCAN", "starting_structure": "a calculated one from the Alexandria database"}, "values": {"filled_shells": {"Cu 3d": {"electrons_per_atom": 9.8, "centre_eV": -3.56, "lower_mark_eV": -4.5, "upper_mark_eV": -2.7}, "Al 3p": {"electrons_per_atom": 3.2, "centre_eV": -3.08, "lower_mark_eV": -6.1, "upper_mark_eV": -0.6}}, "states_at_the_fermi_level_per_eV_per_atom": 0.26, "mean_states_per_eV_per_atom_in_ranges_from_the_fermi_level": {"−1.5 to 0 eV": 0.35, "−0.3 to 0 eV": 0.28, "0 to 0.3 eV": 0.25, "0 to 1.5 eV": 0.27}, "shares_at_the_fermi_level_percent": {"Al 3p": 36, "Cu 3d": 10, "the rest": 54}, "states_at_the_fermi_level_per_eV_per_atom_of_its_element": {"Cu 3d": 0.059, "Al 3p": 0.42}}, "ground_state": {"method": "r²SCAN", "program": "our DFT code", "energy_above_hull_meV_per_atom": 103, "magnetic_order": "none"}, "notes_on_the_results": {"notes": ["Within 1.5 eV of the Fermi level the density of states, per eV and atom and averaged over about 0.1 eV, is highest (0.41) at −1.05 eV. Within 1.5 eV of the Fermi level it is lowest (0.24) at the upper end of that range.", "The rest of the states lies in shells that aren't named, such as most elements' outer s, or in no orbital, as between the atoms. At the Fermi level it is so large that the named shells are a poor description. Most metals' empty p shells aren't projected on, so their neighbours' counts and shares take in part of that weight.", "The remaining notes are on the crystal's structure and ground state.", "The crystal lies 103 meV per atom above another structure of this formula, one from the Materials Project in space group C2/m too but with its atoms arranged differently."]}, "run_times": {"this_property": ["Our DFT code, r²SCAN single point with density of states (9 atoms, 500 k-points, 2,916-point k-mesh for the density of states): 64 s on 16 vCPUs (Intel Xeon)."]}}